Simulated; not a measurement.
{"material": "amorphous Be₀.₅Lu₀.₅O₁.₀₇N₀.₁₂ on GaN", "family": "amorphous insulators on GaN and silicon carbide", "design": {"channel": "GaN", "host": "Lu", "guest": "Be", "share": 0.5, "nitrogen": 0.1}, "what": "one periodic stack of amorphous Be₀.₅Lu₀.₅O₁.₀₇N₀.₁₂ and GaN(0001), with two interfaces", "formula": "Be28Ga120Lu28H18N128O67", "method": "Quenched from the melt with the learned potential PET-MAD, and partly relaxed in r²SCAN with the channel's inner planes held. The barriers use this stack's line-up, HSE06 edges for the channel, and dielectric-dependent PBE0 edges for the vibrating glass. The channel is two mirrored halves, whose backs are capped with hydrogen and face each other across a gap.", "check_against_measurements": {"summary": "Barriers for holes were compared with 18 photoemission values from three groups, mostly of simple oxides on GaN. A change of insulator within one group's values was 0.63 eV off, against 1.03 eV for predicting no change, but among the metal oxides alone it was hardly better than predicting no change. Barriers for electrons failed the same check (1.6 eV off, no better than no change), and oxynitrides, the interface's own dipole and the other properties are unchecked.", "properties": {"barrier for holes": {"bar": "missed, with an error in a change of 0.63 eV, where 0.5 was allowed and predicting no change gives 1.03", "least_change_taken_as_resolved": "0.65 eV"}}, "failed": {"barrier for electrons": "an error in a change of 1.63 eV, against a bar of 0.50 and 1.60 for predicting no change"}}, "known_limit": "Against 12 measured cases on GaN and SiC, ten of this method's conduction edges were within about 0.8 eV, as often high as low. MgO's was about 3 eV too low, and that of an oxide of Al and Ti 1.5 eV too high. So a change in the barrier for electrons between insulators was no better than predicting none.", "caveats": ["By our own rule, a cell is partly crystallised if its cations' strongest Bragg peak is over half a perfect crystal's. Glassy ones have 0.15 to 0.4 of it, and some lie between.", "The hybrid's gaps of these glasses can miss those of real films by about 2 eV either way. Silica's is 9.9 eV against a measured 8.9 (Afanas'ev and Stesmans, 2000), and MgO's barriers on GaN are 2.3 eV for holes and 0.1 for electrons, against a measured 1.2 and 2.8 (Supardan and colleagues, 2019)."], "quench_ps": 14.1, "partly_crystallised": false, "strongest_bragg_peak_of_the_cations": 0.172, "barriers_ev": {"electrons": 1.396, "holes": 0.827}, "r2scan_gap_at_one_k_point_ev": 2.254, "largest_force_left_ev_angstrom": 0.113, "structure_from_learned_potential": {"lattice_angstrom": [[9.567, 5.524, 0.0], [-9.567, 5.524, 0.0], [0.0, 0.0, 44.847]], "sites_fractional": [["Ga", 0.9962, 0.4992, 0.624], ["Ga", 0.1595, 0.8334, 0.6242], ["Ga", 0.9954, 0.0067, 0.6291], ["Ga", 0.1614, 0.3306, 0.6237], ["Ga", 0.3231, 0.6605, 0.6257], ["Ga", 0.3308, 0.1672, 0.6267], ["Ga", 0.4925, 0.5017, 0.6269], ["Ga", 0.6578, 0.8285, 0.6261], ["Ga", 0.4964, 0.998, 0.6272], ["Ga", 0.6642, 0.336, 0.6254], ["Ga", 0.8312, 0.6726, 0.6199], ["Ga", 0.8274, 0.1657, 0.6243], ["N", 0.1611, 0.6671, 0.6105], ["N", 0.3314, 0.9998, 0.6125], ["N", 0.1634, 0.1645, 0.6117], ["N", 0.3265, 0.4973, 0.61], ["N", 0.4916, 0.8309, 0.6119], ["N", 0.4964, 0.3351, 0.6121], ["N", 0.6587, 0.6654, 0.6102], ["N", 0.8266, 0.9969, 0.6124], ["N", 0.6604, 0.1658, 0.612], ["N", 0.8306, 0.5005, 0.6103], ["N", 0.0001, 0.8449, 0.6106], ["N", 0.9947, 0.3309, 0.6106], ["Ga", 0.1666, 0.6668, 0.5674], ["Ga", 0.3338, 0.0004, 0.5683], ["Ga", 0.1661, 0.1655, 0.5681], ["Ga", 0.3331, 0.4999, 0.5673], ["Ga", 0.4988, 0.8331, 0.5682], ["Ga", 0.4993, 0.3339, 0.5683], ["Ga", 0.6641, 0.6663, 0.5671], ["Ga", 0.833, 0.9988, 0.5683], ["Ga", 0.6654, 0.1662, 0.5679], ["Ga", 0.833, 0.4991, 0.567], ["Ga", 0.0013, 0.8366, 0.5673], ["Ga", 0.9997, 0.3331, 0.5672], ["N", 0.0, 0.5, 0.5534], ["N", 0.1667, 0.8333, 0.5534], ["N", 0.0, 0.0, 0.5534], ["N", 0.1667, 0.3333, 0.5534], ["N", 0.3333, 0.6667, 0.5534], ["N", 0.3333, 0.1667, 0.5534], ["N", 0.5, 0.5, 0.5534], ["N", 0.6667, 0.8333, 0.5534], ["N", 0.5, 0.0, 0.5534], ["N", 0.6667, 0.3333, 0.5534], ["N", 0.8333, 0.6667, 0.5534], ["N", 0.8333, 0.1667, 0.5534], ["Ga", 0.0, 0.5, 0.5098], ["Ga", 0.1667, 0.8333, 0.5098], ["Ga", 0.0, 0.0, 0.5098], ["Ga", 0.1667, 0.3333, 0.5098], ["Ga", 0.3333, 0.6667, 0.5098], ["Ga", 0.3333, 0.1667, 0.5098], ["Ga", 0.5, 0.5, 0.5098], ["Ga", 0.6667, 0.8333, 0.5098], ["Ga", 0.5, 0.0, 0.5098], ["Ga", 0.6667, 0.3333, 0.5098], ["Ga", 0.8333, 0.6667, 0.5098], ["Ga", 0.8333, 0.1667, 0.5098], ["N", 0.1667, 0.6667, 0.4955], ["N", 0.3333, 1.0, 0.4955], ["N", 0.1667, 0.1667, 0.4955], ["N", 0.3333, 0.5, 0.4955], ["N", 0.5, 0.8333, 0.4955], ["N", 0.5, 0.3333, 0.4955], ["N", 0.6667, 0.6667, 0.4955], ["N", 0.8333, 1.0, 0.4955], ["N", 0.6667, 0.1667, 0.4955], ["N", 0.8333, 0.5, 0.4955], ["N", 0.0, 0.8333, 0.4955], ["N", 1.0, 0.3333, 0.4955], ["Ga", 0.1667, 0.6667, 0.4519], ["Ga", 0.3333, 1.0, 0.4519], ["Ga", 0.1667, 0.1667, 0.4519], ["Ga", 0.3333, 0.5, 0.4519], ["Ga", 0.5, 0.8333, 0.4519], ["Ga", 0.5, 0.3333, 0.4519], ["Ga", 0.6667, 0.6667, 0.4519], ["Ga", 0.8333, 1.0, 0.4519], ["Ga", 0.6667, 0.1667, 0.4519], ["Ga", 0.8333, 0.5, 0.4519], ["Ga", 0.0, 0.8333, 0.4519], ["Ga", 1.0, 0.3333, 0.4519], ["N", 0.0, 0.5, 0.4376], ["N", 0.1667, 0.8333, 0.4376], ["N", 0.0, 0.0, 0.4376], ["N", 0.1667, 0.3333, 0.4376], ["N", 0.3333, 0.6667, 0.4376], ["N", 0.3333, 0.1667, 0.4376], ["N", 0.5, 0.5, 0.4376], ["N", 0.6667, 0.8333, 0.4376], ["N", 0.5, 0.0, 0.4376], ["N", 0.6667, 0.3333, 0.4376], ["N", 0.8333, 0.6667, 0.4376], ["N", 0.8333, 0.1667, 0.4376], ["Ga", 0.0, 0.5, 0.394], ["Ga", 0.1667, 0.8333, 0.394], ["Ga", 0.0, 0.0, 0.394], ["Ga", 0.1667, 0.3333, 0.394], ["Ga", 0.3333, 0.6667, 0.394], ["Ga", 0.3333, 0.1667, 0.394], ["Ga", 0.5, 0.5, 0.394], ["Ga", 0.6667, 0.8333, 0.394], ["Ga", 0.5, 0.0, 0.394], ["Ga", 0.6667, 0.3333, 0.394], ["Ga", 0.8333, 0.6667, 0.394], ["Ga", 0.8333, 0.1667, 0.394], ["N", 0.1667, 0.6667, 0.3797], ["N", 0.3333, 1.0, 0.3797], ["N", 0.1667, 0.1667, 0.3797], ["N", 0.3333, 0.5, 0.3797], ["N", 0.5, 0.8333, 0.3797], ["N", 0.5, 0.3333, 0.3797], ["N", 0.6667, 0.6667, 0.3797], ["N", 0.8333, 1.0, 0.3797], ["N", 0.6667, 0.1667, 0.3797], ["N", 0.8333, 0.5, 0.3797], ["N", 0.0, 0.8333, 0.3797], ["N", 1.0, 0.3333, 0.3797], ["H", 0.3333, 1.0, 0.357], ["H", 0.1667, 0.1667, 0.357], ["H", 0.3333, 0.5, 0.357], ["H", 0.5, 0.8333, 0.357], ["H", 0.6667, 0.6667, 0.357], ["H", 0.6667, 0.1667, 0.357], ["H", 0.8333, 0.5, 0.357], ["H", 0.0, 0.8333, 0.357], ["H", 1.0, 0.3333, 0.357], ["Ga", 0.0035, 0.5014, 0.9968], ["Ga", 0.1708, 0.833, 0.9997], ["Ga", 0.0059, 0.9994, 0.0006], ["Ga", 0.1703, 0.3346, 0.9996], ["Ga", 0.3387, 0.6701, 0.9986], ["Ga", 0.3353, 0.1673, 0.0006], ["Ga", 0.5072, 0.5047, 0.0013], ["Ga", 0.6737, 0.8359, 0.9982], ["Ga", 0.5037, 0.0018, 0.0039], ["Ga", 0.6664, 0.3325, 0.0022], ["Ga", 0.834, 0.6665, 0.9994], ["Ga", 0.8358, 0.166, 0.9991], ["N", 0.17, 0.667, 0.0132], ["N", 0.3335, 0.999, 0.0155], ["N", 0.1703, 0.1695, 0.0147], ["N", 0.3369, 0.5027, 0.0132], ["N", 0.5048, 0.8333, 0.014], ["N", 0.5004, 0.3347, 0.0153], ["N", 0.6714, 0.6713, 0.0145], ["N", 0.8393, 0.0004, 0.0141], ["N", 0.6717, 0.1682, 0.016], ["N", 0.836, 0.5004, 0.0135], ["N", 0.0029, 0.8308, 0.0138], ["N", 0.0033, 0.3351, 0.0133], ["Ga", 0.1669, 0.6664, 0.0572], ["Ga", 0.3326, 0.9996, 0.0586], ["Ga", 0.1671, 0.1673, 0.058], ["Ga", 0.3334, 0.5004, 0.0575], ["Ga", 0.5008, 0.8324, 0.0578], ["Ga", 0.4998, 0.3333, 0.0585], ["Ga", 0.6678, 0.6681, 0.0579], ["Ga", 0.8339, 0.0, 0.0575], ["Ga", 0.6682, 0.1672, 0.0587], ["Ga", 0.8345, 0.5005, 0.0574], ["Ga", 0.0004, 0.8329, 0.0577], ["Ga", 0.0002, 0.3337, 0.0571], ["N", 0.0, 0.5, 0.0722], ["N", 0.1667, 0.8333, 0.0722], ["N", 0.0, 0.0, 0.0722], ["N", 0.1667, 0.3333, 0.0722], ["N", 0.3333, 0.6667, 0.0722], ["N", 0.3333, 0.1667, 0.0722], ["N", 0.5, 0.5, 0.0722], ["N", 0.6667, 0.8333, 0.0722], ["N", 0.5, 0.0, 0.0722], ["N", 0.6667, 0.3333, 0.0722], ["N", 0.8333, 0.6667, 0.0722], ["N", 0.8333, 0.1667, 0.0722], ["Ga", 0.0, 0.5, 0.1158], ["Ga", 0.1667, 0.8333, 0.1158], ["Ga", 0.0, 0.0, 0.1158], ["Ga", 0.1667, 0.3333, 0.1158], ["Ga", 0.3333, 0.6667, 0.1158], ["Ga", 0.3333, 0.1667, 0.1158], ["Ga", 0.5, 0.5, 0.1158], ["Ga", 0.6667, 0.8333, 0.1158], ["Ga", 0.5, 0.0, 0.1158], ["Ga", 0.6667, 0.3333, 0.1158], ["Ga", 0.8333, 0.6667, 0.1158], ["Ga", 0.8333, 0.1667, 0.1158], ["N", 0.1667, 0.6667, 0.1301], ["N", 0.3333, 1.0, 0.1301], ["N", 0.1667, 0.1667, 0.1301], ["N", 0.3333, 0.5, 0.1301], ["N", 0.5, 0.8333, 0.1301], ["N", 0.5, 0.3333, 0.1301], ["N", 0.6667, 0.6667, 0.1301], ["N", 0.8333, 1.0, 0.1301], ["N", 0.6667, 0.1667, 0.1301], ["N", 0.8333, 0.5, 0.1301], ["N", 0.0, 0.8333, 0.1301], ["N", 1.0, 0.3333, 0.1301], ["Ga", 0.1667, 0.6667, 0.1737], ["Ga", 0.3333, 1.0, 0.1737], ["Ga", 0.1667, 0.1667, 0.1737], ["Ga", 0.3333, 0.5, 0.1737], ["Ga", 0.5, 0.8333, 0.1737], ["Ga", 0.5, 0.3333, 0.1737], ["Ga", 0.6667, 0.6667, 0.1737], ["Ga", 0.8333, 1.0, 0.1737], ["Ga", 0.6667, 0.1667, 0.1737], ["Ga", 0.8333, 0.5, 0.1737], ["Ga", 0.0, 0.8333, 0.1737], ["Ga", 1.0, 0.3333, 0.1737], ["N", 0.0, 0.5, 0.188], ["N", 0.1667, 0.8333, 0.188], ["N", 0.0, 0.0, 0.188], ["N", 0.1667, 0.3333, 0.188], ["N", 0.3333, 0.6667, 0.188], ["N", 0.3333, 0.1667, 0.188], ["N", 0.5, 0.5, 0.188], ["N", 0.6667, 0.8333, 0.188], ["N", 0.5, 0.0, 0.188], ["N", 0.6667, 0.3333, 0.188], ["N", 0.8333, 0.6667, 0.188], ["N", 0.8333, 0.1667, 0.188], ["Ga", 0.0, 0.5, 0.2316], ["Ga", 0.1667, 0.8333, 0.2316], ["Ga", 0.0, 0.0, 0.2316], ["Ga", 0.1667, 0.3333, 0.2316], ["Ga", 0.3333, 0.6667, 0.2316], ["Ga", 0.3333, 0.1667, 0.2316], ["Ga", 0.5, 0.5, 0.2316], ["Ga", 0.6667, 0.8333, 0.2316], ["Ga", 0.5, 0.0, 0.2316], ["Ga", 0.6667, 0.3333, 0.2316], ["Ga", 0.8333, 0.6667, 0.2316], ["Ga", 0.8333, 0.1667, 0.2316], ["N", 0.1667, 0.6667, 0.2459], ["N", 0.3333, 1.0, 0.2459], ["N", 0.1667, 0.1667, 0.2459], ["N", 0.3333, 0.5, 0.2459], ["N", 0.5, 0.8333, 0.2459], ["N", 0.5, 0.3333, 0.2459], ["N", 0.6667, 0.6667, 0.2459], ["N", 0.8333, 1.0, 0.2459], ["N", 0.6667, 0.1667, 0.2459], ["N", 0.8333, 0.5, 0.2459], ["N", 0.0, 0.8333, 0.2459], ["N", 1.0, 0.3333, 0.2459], ["H", 0.3333, 1.0, 0.2687], ["H", 0.1667, 0.1667, 0.2687], ["H", 0.3333, 0.5, 0.2687], ["H", 0.5, 0.8333, 0.2687], ["H", 0.6667, 0.6667, 0.2687], ["H", 0.6667, 0.1667, 0.2687], ["H", 0.8333, 0.5, 0.2687], ["H", 0.0, 0.8333, 0.2687], ["H", 1.0, 0.3333, 0.2687], ["N", 0.303, 0.6276, 0.6681], ["Lu", 0.0102, 0.9539, 0.8651], ["Lu", 0.5025, 0.5311, 0.8766], ["Be", 0.9536, 0.7604, 0.7915], ["Lu", 0.4046, 0.1828, 0.8688], ["O", 0.0008, 0.4915, 0.6655], ["O", 0.6837, 0.4238, 0.857], ["O", 0.7922, 0.8264, 0.8529], ["Lu", 0.819, 0.6409, 0.844], ["O", 0.2876, 0.049, 0.7826], ["O", 0.6592, 0.6393, 0.9096], ["O", 0.0878, 0.4008, 0.768], ["Be", 0.6793, 0.4219, 0.8919], ["O", 0.5056, 0.0212, 0.9622], ["Lu", 0.685, 0.9969, 0.6959], ["O", 0.8156, 0.4868, 0.9086], ["O", 0.8347, 0.1716, 0.6663], ["Lu", 0.306, 0.8263, 0.6908], ["Lu", 0.6763, 0.286, 0.7587], ["O", 0.8191, 0.6668, 0.958], ["O", 0.8113, 0.3246, 0.7968], ["O", 0.6327, 0.297, 0.961], ["O", 0.939, 0.3563, 0.8521], ["O", 0.7376, 0.0769, 0.8259], ["Lu", 0.1034, 0.0597, 0.7896], ["Lu", 0.9468, 0.2315, 0.8122], ["N", 0.4758, 0.5206, 0.669], ["Be", 0.3166, 0.301, 0.749], ["O", 0.3372, 0.6824, 0.9567], ["O", 0.9758, 0.239, 0.7133], ["O", 0.6702, 0.1656, 0.7179], ["Be", 0.6151, 0.0787, 0.8986], ["Lu", 0.4805, 0.9131, 0.8446], ["O", 0.025, 0.3136, 0.9032], ["O", 0.667, 0.6373, 0.731], ["Lu", 0.7445, 0.9424, 0.7838], ["O", 0.2049, 0.129, 0.8844], ["O", 0.8436, 0.695, 0.66], ["Be", 0.3091, 0.4738, 0.6715], ["Be", 0.6115, 0.7414, 0.7292], ["O", 0.0522, 0.0109, 0.9599], ["Be", 0.905, 0.2906, 0.8831], ["N", 0.3226, 0.9384, 0.7308], ["O", 0.9143, 0.0067, 0.9], ["Be", 0.6301, 0.7612, 0.8399], ["O", 0.4965, 0.9967, 0.6704], ["Lu", 0.9936, 0.1433, 0.9364], ["O", 0.0176, 0.7659, 0.8813], ["Lu", 0.8123, 0.3297, 0.9379], ["O", 0.3609, 0.2028, 0.7318], ["Be", 0.4821, 0.6798, 0.6792], ["Lu", 0.3774, 0.3431, 0.9366], ["O", 0.9362, 0.1316, 0.7712], ["Be", 0.1426, 0.5622, 0.6812], ["O", 0.484, 0.1235, 0.8287], ["Be", 0.4282, 0.0868, 0.7962], ["O", 0.1846, 0.3347, 0.9569], ["O", 0.5736, 0.4044, 0.773], ["Lu", 0.2855, 0.5583, 0.7388], ["Be", 0.4932, 0.1567, 0.9578], ["O", 0.6796, 0.8574, 0.9572], ["O", 0.9258, 0.6694, 0.7071], ["Be", 0.4169, 0.7178, 0.7898], ["O", 0.5302, 0.514, 0.96], ["Be", 0.426, 0.9456, 0.7572], ["Lu", 0.1799, 0.5088, 0.9302], ["Be", 0.0044, 0.2589, 0.7479], ["O", 0.1576, 0.4159, 0.8256], ["Be", 0.0743, 0.4841, 0.8387], ["O", 0.5376, 0.7687, 0.8675], ["O", 0.1071, 0.0232, 0.7374], ["Lu", 0.6736, 0.5442, 0.6861], ["Be", 0.1899, 0.0073, 0.9547], ["O", 0.6019, 0.6076, 0.8337], ["Be", 0.1592, 0.7631, 0.8787], ["O", 0.4745, 0.7183, 0.715], ["O", 0.6732, 0.3487, 0.667], ["N", 0.3695, 0.5618, 0.7823], ["O", 0.6254, 0.8182, 0.6671], ["Lu", 0.706, 0.8466, 0.9023], ["Be", 0.9812, 0.1943, 0.679], ["N", 0.0027, 0.5056, 0.9546], ["O", 0.1449, 0.6201, 0.714], ["Lu", 0.9757, 0.5318, 0.7838], ["Lu", 0.98, 0.6697, 0.9294], ["O", 0.9993, 0.0588, 0.6703], ["Be", 0.2162, 0.4216, 0.7902], ["O", 0.5173, 0.35, 0.9007], ["O", 0.3317, 0.1603, 0.6681], ["N", 0.3423, 0.1484, 0.9573], ["O", 0.0469, 0.1226, 0.8325], ["O", 0.4728, 0.0362, 0.8854], ["O", 0.8407, 0.6057, 0.8], ["Lu", 0.1762, 0.2946, 0.8658], ["Be", 0.6803, 0.997, 0.9493], ["Lu", 0.4615, 0.4502, 0.804], ["O", 0.8874, 0.8612, 0.7814], ["O", 0.8897, 0.4521, 0.7394], ["O", 0.6057, 0.9604, 0.9172], ["O", 0.0479, 0.8448, 0.821], ["Be", 0.134, 0.7727, 0.8297], ["O", 0.2537, 0.2881, 0.7817], ["Be", 0.6722, 0.6125, 0.9436], ["O", 0.1643, 0.3307, 0.6663], ["Lu", 0.1929, 0.179, 0.6983], ["Lu", 0.7099, 0.258, 0.8387], ["O", 0.1798, 0.8574, 0.9559], ["Lu", 0.8462, 0.3469, 0.6966], ["Lu", 0.3696, 0.858, 0.9323], ["O", 0.3117, 0.4475, 0.9004], ["O", 0.6321, 0.3921, 0.72], ["O", 0.1338, 0.8088, 0.6657], ["O", 0.1921, 0.6968, 0.9055], ["Be", 0.2154, 0.8104, 0.755], ["O", 0.5347, 0.0739, 0.7746], ["O", 0.2603, 0.8338, 0.8511], ["Be", 0.6191, 0.4871, 0.744], ["O", 0.3747, 0.3466, 0.8467], ["O", 0.7471, 0.216, 0.8907], ["Be", 0.0023, 0.62, 0.7292], ["O", 0.7209, 0.8965, 0.7361], ["Lu", 0.9202, 0.8244, 0.736], ["Be", 0.9783, 0.7233, 0.6758], ["O", 0.2778, 0.3747, 0.7243], ["Lu", 0.4957, 0.1837, 0.6975], ["N", 0.8203, 0.1472, 0.957], ["O", 0.552, 0.8126, 0.8093], ["N", 0.048, 0.7355, 0.7603], ["O", 0.3413, 0.7913, 0.7722], ["Be", 0.2727, 0.0479, 0.7452], ["O", 0.07, 0.6107, 0.8278]]}, "structure_after_r2scan": {"lattice_angstrom": [[9.567, 5.524, 0.0], [-9.567, 5.524, 0.0], [0.0, 0.0, 44.847]], "sites_fractional": [["Ga", 0.9969, 0.496, 0.6244], ["Ga", 0.1589, 0.831, 0.6241], ["Ga", 0.9959, 0.004, 0.6288], ["Ga", 0.1637, 0.3291, 0.6245], ["Ga", 0.3245, 0.6593, 0.6255], ["Ga", 0.3307, 0.1658, 0.6272], ["Ga", 0.4954, 0.5019, 0.6267], ["Ga", 0.6588, 0.8274, 0.6255], ["Ga", 0.4951, 0.9952, 0.6272], ["Ga", 0.6646, 0.3332, 0.6257], ["Ga", 0.8312, 0.6705, 0.6202], ["Ga", 0.827, 0.1615, 0.6253], ["N", 0.161, 0.6647, 0.6106], ["N", 0.3307, 0.9981, 0.6125], ["N", 0.1638, 0.1627, 0.6118], ["N", 0.328, 0.4963, 0.6099], ["N", 0.4922, 0.83, 0.6115], ["N", 0.4972, 0.3332, 0.6123], ["N", 0.6606, 0.665, 0.6097], ["N", 0.8279, 0.9957, 0.6122], ["N", 0.6611, 0.1631, 0.6123], ["N", 0.8315, 0.4985, 0.6106], ["N", 0.9998, 0.8423, 0.6105], ["N", 0.9946, 0.3271, 0.6113], ["Ga", 0.1666, 0.6664, 0.5674], ["Ga", 0.3337, 0.0003, 0.5684], ["Ga", 0.1663, 0.1656, 0.5683], ["Ga", 0.3332, 0.4997, 0.5674], ["Ga", 0.4987, 0.833, 0.5681], ["Ga", 0.4993, 0.3337, 0.5685], ["Ga", 0.6644, 0.6663, 0.567], ["Ga", 0.8332, 0.999, 0.5683], ["Ga", 0.6656, 0.1659, 0.5681], ["Ga", 0.8331, 0.499, 0.5672], ["Ga", 0.0011, 0.8364, 0.5673], ["Ga", 0.9998, 0.3324, 0.5676], ["N", 0.0, 0.5, 0.5534], ["N", 0.1667, 0.8333, 0.5534], ["N", 0.0, 0.0, 0.5534], ["N", 0.1667, 0.3333, 0.5534], ["N", 0.3333, 0.6667, 0.5534], ["N", 0.3333, 0.1667, 0.5534], ["N", 0.5, 0.5, 0.5534], ["N", 0.6667, 0.8333, 0.5534], ["N", 0.5, 0.0, 0.5534], ["N", 0.6667, 0.3333, 0.5534], ["N", 0.8333, 0.6667, 0.5534], ["N", 0.8333, 0.1667, 0.5534], ["Ga", 0.0, 0.5, 0.5098], ["Ga", 0.1667, 0.8333, 0.5098], ["Ga", 0.0, 0.0, 0.5098], ["Ga", 0.1667, 0.3333, 0.5098], ["Ga", 0.3333, 0.6667, 0.5098], ["Ga", 0.3333, 0.1667, 0.5098], ["Ga", 0.5, 0.5, 0.5098], ["Ga", 0.6667, 0.8333, 0.5098], ["Ga", 0.5, 0.0, 0.5098], ["Ga", 0.6667, 0.3333, 0.5098], ["Ga", 0.8333, 0.6667, 0.5098], ["Ga", 0.8333, 0.1667, 0.5098], ["N", 0.1667, 0.6667, 0.4955], ["N", 0.3333, 1.0, 0.4955], ["N", 0.1667, 0.1667, 0.4955], ["N", 0.3333, 0.5, 0.4955], ["N", 0.5, 0.8333, 0.4955], ["N", 0.5, 0.3333, 0.4955], ["N", 0.6667, 0.6667, 0.4955], ["N", 0.8333, 1.0, 0.4955], ["N", 0.6667, 0.1667, 0.4955], ["N", 0.8333, 0.5, 0.4955], ["N", 0.0, 0.8333, 0.4955], ["N", 1.0, 0.3333, 0.4955], ["Ga", 0.1667, 0.6667, 0.4519], ["Ga", 0.3333, 1.0, 0.4519], ["Ga", 0.1667, 0.1667, 0.4519], ["Ga", 0.3333, 0.5, 0.4519], ["Ga", 0.5, 0.8333, 0.4519], ["Ga", 0.5, 0.3333, 0.4519], ["Ga", 0.6667, 0.6667, 0.4519], ["Ga", 0.8333, 1.0, 0.4519], ["Ga", 0.6667, 0.1667, 0.4519], ["Ga", 0.8333, 0.5, 0.4519], ["Ga", 0.0, 0.8333, 0.4519], ["Ga", 1.0, 0.3333, 0.4519], ["N", 0.0, 0.5, 0.4376], ["N", 0.1667, 0.8333, 0.4376], ["N", 0.0, 0.0, 0.4376], ["N", 0.1667, 0.3333, 0.4376], ["N", 0.3333, 0.6667, 0.4376], ["N", 0.3333, 0.1667, 0.4376], ["N", 0.5, 0.5, 0.4376], ["N", 0.6667, 0.8333, 0.4376], ["N", 0.5, 0.0, 0.4376], ["N", 0.6667, 0.3333, 0.4376], ["N", 0.8333, 0.6667, 0.4376], ["N", 0.8333, 0.1667, 0.4376], ["Ga", 0.0, 0.5, 0.394], ["Ga", 0.1667, 0.8333, 0.394], ["Ga", 0.0, 0.0, 0.394], ["Ga", 0.1667, 0.3333, 0.394], ["Ga", 0.3333, 0.6667, 0.394], ["Ga", 0.3333, 0.1667, 0.394], ["Ga", 0.5, 0.5, 0.394], ["Ga", 0.6667, 0.8333, 0.394], ["Ga", 0.5, 0.0, 0.394], ["Ga", 0.6667, 0.3333, 0.394], ["Ga", 0.8333, 0.6667, 0.394], ["Ga", 0.8333, 0.1667, 0.394], ["N", 0.1667, 0.6667, 0.3797], ["N", 0.3333, 1.0, 0.3797], ["N", 0.1667, 0.1667, 0.3797], ["N", 0.3333, 0.5, 0.3797], ["N", 0.5, 0.8333, 0.3797], ["N", 0.5, 0.3333, 0.3797], ["N", 0.6667, 0.6667, 0.3797], ["N", 0.8333, 1.0, 0.3797], ["N", 0.6667, 0.1667, 0.3797], ["N", 0.8333, 0.5, 0.3797], ["N", 0.0, 0.8333, 0.3797], ["N", 1.0, 0.3333, 0.3797], ["H", 0.3333, 1.0, 0.357], ["H", 0.1667, 0.1667, 0.357], ["H", 0.3333, 0.5, 0.357], ["H", 0.5, 0.8333, 0.357], ["H", 0.6667, 0.6667, 0.357], ["H", 0.6667, 0.1667, 0.357], ["H", 0.8333, 0.5, 0.357], ["H", 0.0, 0.8333, 0.357], ["H", 1.0, 0.3333, 0.357], ["Ga", 0.0055, 0.5031, 0.9969], ["Ga", 0.1724, 0.835, 0.9994], ["Ga", 0.0064, 0.0003, 0.0008], ["Ga", 0.1712, 0.3361, 0.9997], ["Ga", 0.34, 0.6719, 0.9982], ["Ga", 0.3355, 0.169, 0.0009], ["Ga", 0.5089, 0.5063, 0.0015], ["Ga", 0.6745, 0.8367, 0.9983], ["Ga", 0.5042, 0.003, 0.0034], ["Ga", 0.6668, 0.3334, 0.0025], ["Ga", 0.8354, 0.6681, 0.9996], ["Ga", 0.8371, 0.1661, 0.9993], ["N", 0.172, 0.6692, 0.0132], ["N", 0.3344, 0.0006, 0.0156], ["N", 0.1705, 0.1708, 0.0149], ["N", 0.3383, 0.5045, 0.0132], ["N", 0.5058, 0.8349, 0.0138], ["N", 0.5014, 0.3361, 0.0155], ["N", 0.6728, 0.6725, 0.0148], ["N", 0.84, 0.0006, 0.0144], ["N", 0.6725, 0.1687, 0.0159], ["N", 0.8368, 0.5015, 0.0136], ["N", 0.0046, 0.8322, 0.0139], ["N", 0.0046, 0.3363, 0.0134], ["Ga", 0.1671, 0.6668, 0.057], ["Ga", 0.3327, 0.9997, 0.0584], ["Ga", 0.1671, 0.1676, 0.0581], ["Ga", 0.3335, 0.5007, 0.0573], ["Ga", 0.5008, 0.8327, 0.0576], ["Ga", 0.4998, 0.3334, 0.0585], ["Ga", 0.668, 0.6683, 0.0579], ["Ga", 0.834, 0.0, 0.0576], ["Ga", 0.6681, 0.1671, 0.0586], ["Ga", 0.8346, 0.5007, 0.0574], ["Ga", 0.0006, 0.833, 0.0576], ["Ga", 0.0004, 0.3339, 0.0571], ["N", 0.0, 0.5, 0.0722], ["N", 0.1667, 0.8333, 0.0722], ["N", 0.0, 0.0, 0.0722], ["N", 0.1667, 0.3333, 0.0722], ["N", 0.3333, 0.6667, 0.0722], ["N", 0.3333, 0.1667, 0.0722], ["N", 0.5, 0.5, 0.0722], ["N", 0.6667, 0.8333, 0.0722], ["N", 0.5, 0.0, 0.0722], ["N", 0.6667, 0.3333, 0.0722], ["N", 0.8333, 0.6667, 0.0722], ["N", 0.8333, 0.1667, 0.0722], ["Ga", 0.0, 0.5, 0.1158], ["Ga", 0.1667, 0.8333, 0.1158], ["Ga", 0.0, 0.0, 0.1158], ["Ga", 0.1667, 0.3333, 0.1158], ["Ga", 0.3333, 0.6667, 0.1158], ["Ga", 0.3333, 0.1667, 0.1158], ["Ga", 0.5, 0.5, 0.1158], ["Ga", 0.6667, 0.8333, 0.1158], ["Ga", 0.5, 0.0, 0.1158], ["Ga", 0.6667, 0.3333, 0.1158], ["Ga", 0.8333, 0.6667, 0.1158], ["Ga", 0.8333, 0.1667, 0.1158], ["N", 0.1667, 0.6667, 0.1301], ["N", 0.3333, 1.0, 0.1301], ["N", 0.1667, 0.1667, 0.1301], ["N", 0.3333, 0.5, 0.1301], ["N", 0.5, 0.8333, 0.1301], ["N", 0.5, 0.3333, 0.1301], ["N", 0.6667, 0.6667, 0.1301], ["N", 0.8333, 1.0, 0.1301], ["N", 0.6667, 0.1667, 0.1301], ["N", 0.8333, 0.5, 0.1301], ["N", 0.0, 0.8333, 0.1301], ["N", 1.0, 0.3333, 0.1301], ["Ga", 0.1667, 0.6667, 0.1737], ["Ga", 0.3333, 1.0, 0.1737], ["Ga", 0.1667, 0.1667, 0.1737], ["Ga", 0.3333, 0.5, 0.1737], ["Ga", 0.5, 0.8333, 0.1737], ["Ga", 0.5, 0.3333, 0.1737], ["Ga", 0.6667, 0.6667, 0.1737], ["Ga", 0.8333, 1.0, 0.1737], ["Ga", 0.6667, 0.1667, 0.1737], ["Ga", 0.8333, 0.5, 0.1737], ["Ga", 0.0, 0.8333, 0.1737], ["Ga", 1.0, 0.3333, 0.1737], ["N", 0.0, 0.5, 0.188], ["N", 0.1667, 0.8333, 0.188], ["N", 0.0, 0.0, 0.188], ["N", 0.1667, 0.3333, 0.188], ["N", 0.3333, 0.6667, 0.188], ["N", 0.3333, 0.1667, 0.188], ["N", 0.5, 0.5, 0.188], ["N", 0.6667, 0.8333, 0.188], ["N", 0.5, 0.0, 0.188], ["N", 0.6667, 0.3333, 0.188], ["N", 0.8333, 0.6667, 0.188], ["N", 0.8333, 0.1667, 0.188], ["Ga", 0.0, 0.5, 0.2316], ["Ga", 0.1667, 0.8333, 0.2316], ["Ga", 0.0, 0.0, 0.2316], ["Ga", 0.1667, 0.3333, 0.2316], ["Ga", 0.3333, 0.6667, 0.2316], ["Ga", 0.3333, 0.1667, 0.2316], ["Ga", 0.5, 0.5, 0.2316], ["Ga", 0.6667, 0.8333, 0.2316], ["Ga", 0.5, 0.0, 0.2316], ["Ga", 0.6667, 0.3333, 0.2316], ["Ga", 0.8333, 0.6667, 0.2316], ["Ga", 0.8333, 0.1667, 0.2316], ["N", 0.1667, 0.6667, 0.2459], ["N", 0.3333, 1.0, 0.2459], ["N", 0.1667, 0.1667, 0.2459], ["N", 0.3333, 0.5, 0.2459], ["N", 0.5, 0.8333, 0.2459], ["N", 0.5, 0.3333, 0.2459], ["N", 0.6667, 0.6667, 0.2459], ["N", 0.8333, 1.0, 0.2459], ["N", 0.6667, 0.1667, 0.2459], ["N", 0.8333, 0.5, 0.2459], ["N", 0.0, 0.8333, 0.2459], ["N", 1.0, 0.3333, 0.2459], ["H", 0.3333, 1.0, 0.2687], ["H", 0.1667, 0.1667, 0.2687], ["H", 0.3333, 0.5, 0.2687], ["H", 0.5, 0.8333, 0.2687], ["H", 0.6667, 0.6667, 0.2687], ["H", 0.6667, 0.1667, 0.2687], ["H", 0.8333, 0.5, 0.2687], ["H", 0.0, 0.8333, 0.2687], ["H", 1.0, 0.3333, 0.2687], ["N", 0.3069, 0.6281, 0.6679], ["Lu", 0.0123, 0.953, 0.8663], ["Lu", 0.5062, 0.528, 0.876], ["Be", 0.9592, 0.7494, 0.7913], ["Lu", 0.4, 0.176, 0.871], ["O", 0.0018, 0.4812, 0.6656], ["O", 0.6821, 0.4372, 0.8592], ["O", 0.7922, 0.83, 0.8525], ["Lu", 0.8206, 0.6469, 0.844], ["O", 0.2863, 0.0418, 0.783], ["O", 0.6617, 0.6383, 0.9096], ["O", 0.0911, 0.3946, 0.7664], ["Be", 0.6797, 0.4274, 0.894], ["O", 0.4997, 0.0226, 0.9621], ["Lu", 0.659, 0.9777, 0.6972], ["O", 0.8164, 0.4899, 0.9103], ["O", 0.8203, 0.1508, 0.6679], ["Lu", 0.2982, 0.8178, 0.6909], ["Lu", 0.6761, 0.2783, 0.7596], ["O", 0.823, 0.6706, 0.9584], ["O", 0.8102, 0.3148, 0.7975], ["O", 0.6331, 0.297, 0.9617], ["O", 0.9386, 0.3692, 0.8525], ["O", 0.7217, 0.0818, 0.8362], ["Lu", 0.1019, 0.0501, 0.7906], ["Lu", 0.9274, 0.2102, 0.8171], ["N", 0.4856, 0.5268, 0.6686], ["Be", 0.3158, 0.2952, 0.7497], ["O", 0.3396, 0.6855, 0.9564], ["O", 0.9751, 0.2164, 0.7146], ["O", 0.6662, 0.1564, 0.719], ["Be", 0.6209, 0.0848, 0.8992], ["Lu", 0.4939, 0.9221, 0.845], ["O", 0.026, 0.3154, 0.9023], ["O", 0.6648, 0.6267, 0.7313], ["Lu", 0.7467, 0.9218, 0.7807], ["O", 0.2018, 0.1284, 0.8865], ["O", 0.8409, 0.6893, 0.6602], ["Be", 0.3205, 0.4788, 0.6703], ["Be", 0.6146, 0.733, 0.7278], ["O", 0.0539, 0.0142, 0.9603], ["Be", 0.9049, 0.3008, 0.8833], ["N", 0.3253, 0.9353, 0.731], ["O", 0.9147, 0.0018, 0.9009], ["Be", 0.6284, 0.7605, 0.8393], ["O", 0.4877, 0.9889, 0.6704], ["Lu", 0.9996, 0.1474, 0.9357], ["O", 0.0172, 0.7632, 0.881], ["Lu", 0.8129, 0.3305, 0.9386], ["O", 0.3568, 0.1966, 0.7322], ["Be", 0.4874, 0.6809, 0.6784], ["Lu", 0.3796, 0.3477, 0.9369], ["O", 0.9262, 0.1238, 0.7742], ["Be", 0.1449, 0.5528, 0.6811], ["O", 0.4834, 0.1349, 0.8296], ["Be", 0.4276, 0.0868, 0.7974], ["O", 0.1871, 0.3394, 0.957], ["O", 0.576, 0.3994, 0.774], ["Lu", 0.2892, 0.5568, 0.7399], ["Be", 0.4919, 0.1591, 0.9577], ["O", 0.681, 0.8544, 0.9573], ["O", 0.9247, 0.655, 0.7066], ["Be", 0.4182, 0.7162, 0.7909], ["O", 0.5343, 0.5164, 0.9604], ["Be", 0.4255, 0.9422, 0.7586], ["Lu", 0.1832, 0.5134, 0.9296], ["Be", 0.0001, 0.2476, 0.7494], ["O", 0.1462, 0.3975, 0.8252], ["Be", 0.08, 0.483, 0.8378], ["O", 0.5364, 0.7659, 0.8672], ["O", 0.1056, 0.0164, 0.7382], ["Lu", 0.6733, 0.5341, 0.6865], ["Be", 0.191, 0.0101, 0.9548], ["O", 0.6016, 0.6084, 0.8326], ["Be", 0.1627, 0.7665, 0.8783], ["O", 0.481, 0.7218, 0.7144], ["O", 0.6742, 0.3414, 0.6673], ["N", 0.3676, 0.5573, 0.7843], ["O", 0.6264, 0.8185, 0.6659], ["Lu", 0.706, 0.8448, 0.9009], ["Be", 0.9477, 0.1495, 0.6828], ["N", 0.0062, 0.5073, 0.9548], ["O", 0.1454, 0.6105, 0.7139], ["Lu", 0.9811, 0.5209, 0.7837], ["Lu", 0.9832, 0.6723, 0.9295], ["O", 0.9998, 0.0515, 0.6702], ["Be", 0.2106, 0.4092, 0.7902], ["O", 0.5166, 0.346, 0.902], ["O", 0.3307, 0.1586, 0.6685], ["N", 0.3419, 0.1528, 0.9579], ["O", 0.0454, 0.1138, 0.8335], ["O", 0.4729, 0.0352, 0.8879], ["O", 0.8499, 0.5961, 0.8018], ["Lu", 0.1776, 0.2945, 0.8663], ["Be", 0.6932, 0.996, 0.9485], ["Lu", 0.4588, 0.4419, 0.8045], ["O", 0.8884, 0.847, 0.7807], ["O", 0.8894, 0.44, 0.7393], ["O", 0.617, 0.9665, 0.9172], ["O", 0.0519, 0.8416, 0.8204], ["Be", 0.1449, 0.7753, 0.8288], ["O", 0.2514, 0.2799, 0.7821], ["Be", 0.676, 0.6162, 0.9439], ["O", 0.1861, 0.3371, 0.6658], ["Lu", 0.192, 0.185, 0.6984], ["Lu", 0.708, 0.2733, 0.8397], ["O", 0.1816, 0.8608, 0.9559], ["Lu", 0.8422, 0.3364, 0.6965], ["Lu", 0.3757, 0.8627, 0.9311], ["O", 0.3148, 0.4495, 0.9001], ["O", 0.6282, 0.3807, 0.7206], ["O", 0.129, 0.8027, 0.6655], ["O", 0.1951, 0.6994, 0.9052], ["Be", 0.2169, 0.8043, 0.7552], ["O", 0.5329, 0.0681, 0.7767], ["O", 0.2653, 0.8456, 0.8517], ["Be", 0.6163, 0.4768, 0.7443], ["O", 0.3747, 0.3421, 0.8476], ["O", 0.7473, 0.2278, 0.8919], ["Be", 0.0017, 0.6066, 0.7289], ["O", 0.727, 0.8872, 0.7345], ["Lu", 0.9272, 0.815, 0.7353], ["Be", 0.9747, 0.7143, 0.6756], ["O", 0.2879, 0.3778, 0.7254], ["Lu", 0.4878, 0.1729, 0.6989], ["N", 0.8263, 0.1477, 0.9573], ["O", 0.5593, 0.8174, 0.8091], ["N", 0.0484, 0.7243, 0.7599], ["O", 0.3432, 0.7868, 0.7722], ["Be", 0.2699, 0.0424, 0.7456], ["O", 0.098, 0.6167, 0.8251]]}, "definitions": "The barrier for holes is the channel's valence edge less the insulator's, and that for electrons is the insulator's conduction edge less the channel's. By our own rule, the glass's valence edge passes over one filled level for every 20 anions, which in oxides usually puts it 0.2 to 0.7 eV under the highest, and with nitrogen can put it further. Its conduction edge passes over up to as many empty levels that are spread over fewer than ten atoms.", "run_times": ["r²SCAN and HSE06 on the channel's crystal (4 atoms): 11 s on 16 vCPUs (Intel Xeon).", "melt, quench and vibrations of the glass with PET-MAD, 6 runs (118 atoms): 2,245 to 2,839 s each on 4 vCPUs (AMD EPYC).", "r²SCAN relaxation of the glass in the DFT code, 6 runs (118 atoms): 145 to 430 s each on 16 vCPUs (AMD EPYC, Intel Xeon).", "levels of the glass in the DFT code, once with HSE06 and twice with dielectric-dependent PBE0, 6 runs (118 atoms): 361 to 1,123 s each on 16 vCPUs (AMD EPYC, Intel Xeon).", "melt and quench of the insulator on the channel with PET-MAD, 10 runs (299 atoms): 792 to 2,206 s each on 16 vCPUs (AMD EPYC, Intel Xeon).", "r²SCAN relaxation of the stack in the DFT code, 10 runs (389 atoms): 479 to 1,383 s each on 16 vCPUs (AMD EPYC, Intel Xeon)."]}